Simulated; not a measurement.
{"formula": "LiPb2InO6", "space_group": "R3", "property": "effective masses", "method": {"name": "r²SCAN without spin–orbit coupling or phonons, as the bare bands' conductivity masses, averaged over each edge's carriers at 300 K", "program": "The DFT code and BoltzTraP2 26.3.1"}, "notes": ["A carrier's mass is the harmonic mean over directions.", "The distance to the next band is the least at one k-point, among the states within 0.1 eV of the edge.", "Coordinates of k are in the reciprocal axes of the conventional cell.", "The remaining notes are on the crystal's structure and ground state.", "The gap of an oxide of Zn, Cd, In or tetravalent Sn in r²SCAN is often half the real one."], "caution": "Some of these results are doubtful; see the notes after them.", "values": {"electron_mass_mₑ": 0.27, "electron_masses_by_direction_mₑ": {"in the ab plane": 0.27, "along c": 0.28}, "electron_density_of_states_mass_mₑ": 0.26, "effective_density_of_conduction_states_at_300_K_per_cm3": 3.4e+18, "conduction_bottom_at": "Γ", "distance_to_the_next_conduction_band_eV": 3.49, "hole_mass_mₑ": 4.3, "hole_masses_by_direction_mₑ": {"in the ab plane": 4.9, "along c": 3.4}, "hole_density_of_states_mass_mₑ": 14, "effective_density_of_valence_states_at_300_K_per_cm3": 1.3e+21, "valence_top_at": "near k = (0.2, 0.2, 0)", "distance_to_the_next_valence_band_eV": 0.0}, "structure": {"cell": {"a": 5.512, "c": 14.606}, "sites": [["Li", "3a", 0, 0, 0], ["Pb", "3a", 0, 0, 0.2182], ["Pb", "3a", 0, 0, 0.7169], ["In", "3a", 0, 0, 0.5046], ["O", "9b", 0.002, 0.2965, 0.6102], ["O", "9b", 0.0018, 0.7018, 0.1117]], "relaxed_in": "r²SCAN", "starting_structure": "a calculated one from the Alexandria database"}, "ground_state": {"method": "r²SCAN", "program": "dft", "energy_above_hull_meV_per_atom": 10, "magnetic_order": "none"}, "notes_on_the_results": {"notes": ["The gap of these bands, 0.93 eV, is well under HSE06's with spin–orbit coupling, 1.64, so a light band's mass is probably too light."], "on_the_method": {"known_error": "We have no test on bands as narrow as its holes', whose masses depend strongly on the functional, and whose real carriers often hop as small polarons."}}, "run_times": {"this_property": ["r²SCAN single point with band energies, 2 runs (10 atoms, 6×6×6 k-mesh): 13 s (bands at 1 k-point) and 15 s (bands at 74 k-points) on 4 vCPUs (Intel Xeon).", "r²SCAN single point with band energies, 4 runs (10 atoms, 6×6×6 k-mesh): from 12 s (bands at 290 k-points) to 19 s (bands at 320 k-points) on 16 vCPUs (Intel Xeon), summing to 55 s.", "BoltzTraP2, band interpolation and Boltzmann transport (10 atoms, 7 bands, 595 irreducible k-points): 19 s on 4 vCPUs (Intel Xeon).", "Together these used 18 vCPU-minutes."]}}